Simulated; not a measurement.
{"formula": "CrFe2Ni", "space_group": "I-4m2", "property": "Bader charges", "method": {"name": "r²SCAN, with Bader's analysis of the density", "program": "our DFT code", "known_error": "In our tests on over 100 crystals, our DFT code's and VASP's mean charges of an element differed by 0.01 e in the median, and by about 0.3 e at most, in perchlorates, where our DFT code's match a calculation with all the electrons."}, "notes": ["A Bader charge is not an oxidation state: in a salt it's usually smaller, and in an alloy it also counts how the atoms share the space.", "Our own script averages the atoms' charges, and gives any maximum of the density on a bond between two like atoms of a non-metal or metalloid to those atoms.", "Electrons between the atoms, as in an electride, count as an atom's unless the density has a maximum there.", "The remaining notes are on the crystal's structure and ground state.", "r²SCAN puts the magnetic metals Cr, Fe and Co too low in energy beside many of their compounds, so one that has been made can seem unstable, most of all where that element is among its competing phases.", "r²SCAN can give a metal moments that are too large, or that the real one lacks, and can choose the wrong order."], "caution": "The crystal's structure or ground state is in some doubt; see the notes after the results.", "structure": {"cell": {"a": 3.555, "c": 7.41}, "sites": [["Cr", "2a", 0, 0, 0], ["Fe", "2b", 0, 0, 0.5], ["Fe", "2c", 0, 0.5, 0.25], ["Ni", "2d", 0, 0.5, 0.75]], "relaxed_in": "r²SCAN", "starting_structure": "a calculated one from the Alexandria database"}, "values": {"mean_charges_e": {"Cr": 0.62, "Fe": -0.01, "Ni": -0.6}, "mean_basin_volumes_Å3": {"Cr": 10.6, "Fe": 11.8, "Ni": 12.7}}, "ground_state": {"method": "r²SCAN", "program": "our DFT code", "energy_above_hull_meV_per_atom": 141, "magnetic_order": "ferrimagnetic"}, "notes_on_the_results": {"notes": ["The remaining notes are on the crystal's structure and ground state.", "Another structure of this formula, one from Alexandria in space group I4/mmm, lies 51 meV per atom below the crystal."]}, "run_times": {"this_property": ["Our DFT code, r²SCAN single point with Bader charges (4 atoms, 4,500 k-points, spin-polarised): 1.8 min on 4 vCPUs (AMD EPYC)."]}}